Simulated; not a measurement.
{"property": "binding of a point defect to a dislocation", "host": "SiC", "host_structure": "zinc-blende", "dislocation": "90° Shockley partial", "burgers_vector": "1/6⟨112⟩, 1.78 Å long", "line": "⟨110⟩", "glide_plane": "{111}", "core": "C core", "form": "glide set, with the double-period reconstruction", "defect": "B in place of Si", "series": ["Substitutes for Si, and its vacancy, at the 90° Shockley partial (C core; double period) in 3C-SiC, by defect", "B in place of Si at the dislocations of 3C-SiC, by dislocation"], "definition": "The defect's energy in the perfect crystal less that at its best place found at the core, each over the same cell without it, so that a positive value means attraction. The defect is defined by the atoms added and removed, and may take any shape. The main value has the Fermi level at the middle of each method's own gap, and on each side the charge that HSE06 makes stable there, among those found. The cores' own bands keep their filling.", "cell": "A periodic cell of 576 atoms, 12.3 Å long along the line, has two straight dislocations of opposite sign, joined by a ribbon of intrinsic stacking fault. Each lies 15 Å from the nearest other, and the cell was strained to cancel its mean stress, except along the line. The two cores are chemically unlike. One dislocation takes the defect.", "method": "Plane-wave PAW DFT in our DFT code, at 0 K, with no vibrations or spin–orbit coupling. Every run has a cutoff of 330 eV (the middle of its fade, and below the program's default for many elements) and Gaussian smearing of 0.01 eV. r²SCAN relaxed the structures, at its own lattice. The values in HSE06 and a dielectric-dependent r²SCAN hybrid (15.3% exact exchange, which is 1/ε∞ in r²SCAN) are single points on those. Each supercell's energy follows our DFT code's search for lower electronic states, magnetic ones included. The reference is a perfect supercell of 576 atoms with the same length along the line. Forces are under 0.02 eV/Å, at the k-point (¼, ¼, ¼). Charged cells have Kumagai and Oba's correction, with r²SCAN's static permittivity (a mean of 9.8), and the two cells are aligned by the potential at the atoms farthest from the cores. A charge counts only where our own test finds its carriers bound to the defect, and not spread through the cell or along a core. A carrier that only a hybrid's own relaxation would trap is missed.", "search": "At the core the learned potential PET-MAD made 65 relaxations, from unlike sites and from random leaps. At each charge of the main search another learned potential relaxed 45 starts. DFT relaxed 20 structures: the lowest of those and some sites picked for their strain or bonding, and at other charges its own lowest and some with a bond opened. The perfect crystal was searched likewise, with 9 in DFT.", "known_errors": "This kind of calculation missed its small check against measurements. In Si, r²SCAN binds neutral O 44% and neutral B 90% more strongly than measured, and neutral Au 53% more weakly, though measurements average over sites. A weaker check of sites, mostly against images of nitride alloys, passed with 9 of 10: in eight cases in GaN, AlN and diamond (four from one experiment) r²SCAN puts the solute on the observed side of the core, as its size alone would, and in GaN it picks the dislocation that gathers more Al, but not the one that gathers more Mg. Binding energies in other hosts, and the charge levels, are unchecked. In 15 repeats, a cell with 1.8 times the atoms changed r²SCAN's binding by 0.025 eV (3%) on average, and by up to 0.08 eV (20%) for a charged dopant in GaAs. In 5, a longer line changed it by 0.016 eV (1%) on average. In 29 random cases, two searches from different seeds, one twice as wide and neither with exchanges of atoms, gave main values within 0.05 eV in 25. For a vacancy and an interstitial in SiC they differed by 0.6 and 0.7 eV (19 and 66%). In 6 cases the energy at some charge differed by over 0.1 eV, so the other charges and the levels are less sure. On 67 bindings in 14 semiconductors, r²SCAN in VASP differed by 0.024 eV (2%) on average, and at most by 0.18 eV (43%), for Cu in InP. That leaves out five in which VASP ended in another spin state, and those in which it gave no value. In 58 tests of r²SCAN, PBEsol and RPBE on small cells, these settings gave forces within 0.5% of those at 600 eV with the default cores.", "charge": {"at_the_core": 0, "in_the_perfect_crystal": -1}, "binding_energy_eV": {"r²SCAN": 0.72, "HSE06": 0.79, "dielectric-dependent r²SCAN hybrid": 0.84}, "agreement": "All find attraction. They span 0.12 eV, or 15% of their mean size.", "by_charge": {"+3": {"r²SCAN at the core": "leaves holes in a band", "r²SCAN in the perfect crystal": "leaves holes in a band"}, "+1": {"r²SCAN at the core": "3 C at 1.57–1.63 Å, 0.0 μB", "r²SCAN in the perfect crystal": "4 C at 1.73–1.84 Å, 0.0 μB", "binding_eV": {"r²SCAN": 2.01, "HSE06": 2.67}}, "0": {"r²SCAN at the core": "3 C at 1.59–1.63 Å, 1.0 μB", "r²SCAN in the perfect crystal": "3 C at 1.66 Å, 1.0 μB", "binding_eV": {"r²SCAN": 1.46, "HSE06": 1.51}}, "−1": {"r²SCAN at the core": "4 C at 1.68–1.76 Å, 0.0 μB", "r²SCAN in the perfect crystal": "4 C at 1.77 Å, 0.0 μB", "binding_eV": {"r²SCAN": 0.54, "HSE06": 0.54}}}, "charge_levels": {"about": "Transitions between the charges that count, in eV above the perfect crystal's valence edge, so with no shallow, hydrogen-like ones. HSE06 has only the charges that r²SCAN makes stable in or near its gap, at the core or in the crystal. The core's are given only within the window in which the clean core stays neutral, as judged by the clean array's bands and by opening a bond to trap two carriers.", "r²SCAN": {"crystal's_gap": 1.72, "in_the_perfect_crystal": {"+1/0": 0.01, "0/−1": 0.13}, "window": [0.52, 1.72], "at_the_core": {"+1/0": 0.56, "0/−1": 1.04}, "binding_eV_with_the_Fermi_level_at_the_window's_ends": [1.11, 0.54]}, "HSE06": {"crystal's_gap": 2.23, "in_the_perfect_crystal": {"0/−1": 0.39}, "window": [0.55, 2.23], "at_the_core": {"+1/0": 0.97, "0/−1": 1.36}, "binding_eV_with_the_Fermi_level_at_the_window's_ends": [1.77, 0.54]}}, "by_place": {"about": "r²SCAN's binding at each unlike place that it relaxed, with the charge −1 there and in the perfect crystal.", "columns": ["x from the core's middle (Å)", "y", "the clean site's volume (% over the crystal's)", "nearest atoms", "binding (eV)"], "rows": [[2.6, -2.0, -2.8, "4 C at 1.68–1.76 Å", 0.54], [-2.5, -2.0, -4.2, "4 C at 1.69–1.77 Å", 0.51], [-0.1, -2.0, -0.6, "4 C at 1.64–1.86 Å", 0.44], [0.2, -2.0, -1.2, "4 C at 1.68–1.84 Å", 0.44], [-1.7, -4.4, -4.6, "4 C at 1.68–1.77 Å", 0.39], [-0.5, 0.6, 5.1, "4 C at 1.66–2.04 Å", -0.01], [-8.8, -6.9, 0.2, "4 C at 1.76–1.78 Å", -0.03, "between the dislocations"], [3.1, 0.7, 6.8, "3 C at 1.64–1.83 Å", -0.25]]}, "structures_in_r²SCAN": {"about": "Of the main states. Atoms are given in Å from the guest, with z along the line, and at the core y normal to {111}. The crystal's nearest neighbours are 1.89 Å apart. A Löwdin charge depends on its basis, and suits only a comparison of the two places.", "clean_core": {"period_ang": 6.16, "in_6.16_ang_of_line": {"rings_of_3_4_5_or_7_atoms": {"5": 4, "7": 8}, "atoms_without_their_four_usual_neighbours": {"C bonded to 1 C and 3 Si": 4}}, "shortest_and_longest_bonds_ang": {"Si–C": [1.82, 2.01], "C–C": [1.68, 1.69]}, "least_and_greatest_bond_angle_deg": [92, 136]}, "at_the_core": {"ang_from_the_core's_middle": 2.4, "side": "the extra half-plane's (compressed)", "clean_site's_Voronoi_volume_percent_over_the_crystal's": -0.6, "clean_site's_neighbours": {"C": 4}, "electron's_potential_energy_at_the_clean_site_over_the_far_atoms'_eV": 0.03, "nearest_atoms": "3 C at 1.59–1.63 Å", "ang_off_its_site": 0.46, "host_atoms_that_moved_over_0.3_bonds": 0, "Lowdin_charge_e": 0.21, "moment_added_to_the_cell_muB": 1.0, "guest's_Hirshfeld_moment_muB": 0.03, "atoms": ["B 0.00 0.00 0.00", "C -1.57 -0.18 -0.07", "C 0.80 -0.25 -1.39", "C 0.77 -0.15 1.42", "Si 0.86 -2.03 1.50", "Si -1.73 -2.04 -0.07", "C -0.75 2.53 0.72", "Si 0.87 -2.08 -1.55", "Si -2.44 0.47 1.43", "Si 2.48 0.51 1.43", "Si -2.45 0.51 -1.59", "Si 0.09 0.44 -2.96", "Si 2.51 0.44 -1.58", "Si 0.09 0.46 3.11", "C -0.89 -2.65 1.48", "C 1.75 -2.67 -0.02", "C -0.89 -2.67 -1.61", "Si -0.53 2.99 -1.24"]}, "in_the_perfect_crystal": {"nearest_atoms": "4 C at 1.77 Å", "ang_off_its_site": 0.0, "host_atoms_that_moved_over_0.3_bonds": 0, "Lowdin_charge_e": 0.1, "moment_added_to_the_cell_muB": 0.0, "charge_correction_eV": 0.1, "atoms": ["B 0.00 0.00 0.00", "C -1.67 -0.59 0.00", "C 0.00 1.77 0.00", "C 0.83 -0.59 1.44", "C 0.83 -0.59 -1.44", "Si -0.87 2.47 -1.51", "Si -0.87 2.47 1.51", "Si -2.62 0.00 1.51", "Si -2.62 0.00 -1.51", "Si 1.74 2.47 0.00", "Si -1.75 -2.47 0.00", "Si 0.88 -2.47 1.52", "Si 2.62 0.00 -1.52", "Si 2.62 0.00 1.52", "Si 0.88 -2.47 -1.52", "Si 0.01 0.00 3.03", "Si 0.01 0.00 -3.03"]}}, "run_times": ["r²SCAN relaxation of the host alone in the dipole's cell, with a search for lower electronic states, in our DFT code (576 atoms): 19 s on one H100.", "a search of a defect's sites and shapes, with the learned potential PET-MAD, 2 runs (576 atoms): 280 to 296 s each on 16 vCPUs (AMD EPYC).", "r²SCAN relaxation of the defect in the dipole's cell, with a search for lower electronic states, in our DFT code, 20 runs (576 atoms): 18 to 55 s each on one H100.", "relaxations with a learned potential, and not DFT, 8 runs (576 atoms): 5 to 17 s each on one shared H100.", "HSE06 single point of the defect in the dipole's cell, with a search for lower electronic states, in our DFT code, 4 runs (576 atoms): 33 to 38 s each on one H100.", "HSE06 single point of the host alone in the dipole's cell, with a search for lower electronic states, in our DFT code (576 atoms): 29 s on one H100.", "r²SCAN relaxation of carriers that the clean core traps, in the dipole's cell, with a search for lower electronic states, in our DFT code, 2 runs (576 atoms): 24 to 63 s each on one H100.", "dielectric-dependent r²SCAN hybrid single point of the defect in the dipole's cell, with a search for lower electronic states, in our DFT code (576 atoms): 43 s on one H100.", "dielectric-dependent r²SCAN hybrid single point of the host alone in the dipole's cell, with a search for lower electronic states, in our DFT code (576 atoms): 43 s on one H100.", "r²SCAN relaxation of the host alone in the perfect supercell, with a search for lower electronic states, in our DFT code (576 atoms): 245 s on 16 vCPUs (AMD EPYC).", "r²SCAN relaxation of the defect in the perfect supercell, with a search for lower electronic states, in our DFT code, 9 runs (576 atoms): 19 to 35 s each on one H100.", "HSE06 single point of the defect in the perfect supercell, with a search for lower electronic states, in our DFT code, 3 runs (576 atoms): 31 to 69 s each on one H100.", "HSE06 single point of the host alone in the perfect supercell, with a search for lower electronic states, in our DFT code (576 atoms): 29 s on one H200.", "dielectric-dependent r²SCAN hybrid single point of the defect in the perfect supercell, with a search for lower electronic states, in our DFT code (576 atoms): 39 s on one H100.", "dielectric-dependent r²SCAN hybrid single point of the host alone in the perfect supercell, with a search for lower electronic states, in our DFT code (576 atoms): 36 s on one H200."]}